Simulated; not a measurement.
{"material": "amorphous NbYO₄ on 4H-SiC", "family": "amorphous insulators on GaN and silicon carbide", "design": {"channel": "4H-SiC", "host": "Y", "guest": "Nb", "share": 0.5, "nitrogen": 0}, "what": "one periodic stack of amorphous NbYO₄ and 4H-SiC(0001), with two interfaces", "formula": "Nb15Y15C120H24O72Si120", "method": "Quenched from the melt with the learned potential PET-MAD, and partly relaxed in r²SCAN with the channel's inner planes held. The barriers use this stack's line-up, HSE06 edges for the channel, and dielectric-dependent PBE0 edges for the vibrating glass. The channel is two mirrored halves, whose backs are capped with hydrogen and face each other across a gap.", "check_against_measurements": {"summary": "Barriers for holes were compared with 18 photoemission values from three groups, mostly of simple oxides on GaN. A change of insulator within one group's values was 0.63 eV off, against 1.03 eV for predicting no change, but among the metal oxides alone it was hardly better than predicting no change. Barriers for electrons failed the same check (1.6 eV off, no better than no change), and oxynitrides, the interface's own dipole and the other properties are unchecked.", "properties": {"barrier for holes": {"bar": "missed, with an error in a change of 0.63 eV, where 0.5 was allowed and predicting no change gives 1.03", "least_change_taken_as_resolved": "0.65 eV"}}, "failed": {"barrier for electrons": "an error in a change of 1.63 eV, against a bar of 0.50 and 1.60 for predicting no change"}}, "known_limit": "Against 12 measured cases on GaN and SiC, ten of this method's conduction edges were within about 0.8 eV, as often high as low. MgO's was about 3 eV too low, and that of an oxide of Al and Ti 1.5 eV too high. So a change in the barrier for electrons between insulators was no better than predicting none.", "caveats": ["By our own rule, a cell is partly crystallised if its cations' strongest Bragg peak is over half a perfect crystal's. Glassy ones have 0.15 to 0.4 of it, and some lie between.", "The hybrid's gaps of these glasses can miss those of real films by about 2 eV either way. Silica's is 9.9 eV against a measured 8.9 (Afanas'ev and Stesmans, 2000), and MgO's barriers on GaN are 2.3 eV for holes and 0.1 for electrons, against a measured 1.2 and 2.8 (Supardan and colleagues, 2019)."], "quench_ps": 13.8, "partly_crystallised": false, "strongest_bragg_peak_of_the_cations": 0.258, "barriers_ev": {"electrons": -0.455, "holes": 2.777}, "r2scan_gap_at_one_k_point_ev": 1.709, "largest_force_left_ev_angstrom": 0.083, "structure_from_learned_potential": {"lattice_angstrom": [[9.228, 5.328, 0.0], [-9.228, 5.328, 0.0], [0.0, 0.0, 45.551]], "sites_fractional": [["Si", 0.9983, 0.5013, 0.6032], ["Si", 0.1657, 0.8324, 0.6001], ["Si", 0.0038, 0.0017, 0.603], ["Si", 0.1605, 0.3301, 0.6037], ["Si", 0.3326, 0.6707, 0.6012], ["Si", 0.3375, 0.1663, 0.6029], ["Si", 0.4992, 0.5052, 0.6039], ["Si", 0.6643, 0.8377, 0.601], ["Si", 0.4975, 0.0016, 0.5991], ["Si", 0.6651, 0.3347, 0.6016], ["Si", 0.8298, 0.6704, 0.602], ["Si", 0.8301, 0.1686, 0.6019], ["C", 0.165, 0.6653, 0.5875], ["C", 0.332, 0.0011, 0.5866], ["C", 0.1692, 0.1681, 0.5893], ["C", 0.3297, 0.4995, 0.5895], ["C", 0.4988, 0.8355, 0.5868], ["C", 0.4993, 0.3372, 0.589], ["C", 0.6639, 0.6695, 0.5881], ["C", 0.8353, 0.0023, 0.5887], ["C", 0.6651, 0.1689, 0.5873], ["C", 0.8316, 0.5031, 0.5887], ["C", 0.9975, 0.834, 0.588], ["C", 0.9982, 0.3342, 0.5885], ["Si", 0.1662, 0.6658, 0.5464], ["Si", 0.333, 0.0005, 0.5459], ["Si", 0.1672, 0.167, 0.5472], ["Si", 0.3323, 0.4993, 0.5472], ["Si", 0.4997, 0.8334, 0.5458], ["Si", 0.4996, 0.3342, 0.547], ["Si", 0.6661, 0.6668, 0.5466], ["Si", 0.8342, 0.0005, 0.5468], ["Si", 0.6667, 0.1674, 0.5461], ["Si", 0.8331, 0.5007, 0.5469], ["Si", 0.9991, 0.8335, 0.5465], ["Si", 0.0, 0.3337, 0.547], ["C", 0.1667, 0.5, 0.5326], ["C", 0.3333, 0.8333, 0.5326], ["C", 0.1667, 1.0, 0.5326], ["C", 0.3333, 0.3333, 0.5326], ["C", 0.5, 0.6667, 0.5326], ["C", 0.5, 0.1667, 0.5326], ["C", 0.6667, 0.5, 0.5326], ["C", 0.8333, 0.8333, 0.5326], ["C", 0.6667, 1.0, 0.5326], ["C", 0.8333, 0.3333, 0.5326], ["C", 0.0, 0.6667, 0.5326], ["C", 0.0, 0.1667, 0.5326], ["Si", 0.1667, 0.5, 0.4911], ["Si", 0.3333, 0.8333, 0.4911], ["Si", 0.1667, 1.0, 0.4911], ["Si", 0.3333, 0.3333, 0.4911], ["Si", 0.5, 0.6667, 0.4911], ["Si", 0.5, 0.1667, 0.4911], ["Si", 0.6667, 0.5, 0.4911], ["Si", 0.8333, 0.8333, 0.4911], ["Si", 0.6667, 1.0, 0.4911], ["Si", 0.8333, 0.3333, 0.4911], ["Si", 0.0, 0.6667, 0.4911], ["Si", 0.0, 0.1667, 0.4911], ["C", 0.1667, 0.6667, 0.4772], ["C", 0.3333, 0.0, 0.4772], ["C", 0.1667, 0.1667, 0.4772], ["C", 0.3333, 0.5, 0.4772], ["C", 0.5, 0.8333, 0.4772], ["C", 0.5, 0.3333, 0.4772], ["C", 0.6667, 0.6667, 0.4772], ["C", 0.8333, 0.0, 0.4772], ["C", 0.6667, 0.1667, 0.4772], ["C", 0.8333, 0.5, 0.4772], ["C", 0.0, 0.8333, 0.4772], ["C", 0.0, 0.3333, 0.4772], ["Si", 0.1667, 0.6667, 0.4358], ["Si", 0.3333, 0.0, 0.4358], ["Si", 0.1667, 0.1667, 0.4358], ["Si", 0.3333, 0.5, 0.4358], ["Si", 0.5, 0.8333, 0.4358], ["Si", 0.5, 0.3333, 0.4358], ["Si", 0.6667, 0.6667, 0.4358], ["Si", 0.8333, 0.0, 0.4358], ["Si", 0.6667, 0.1667, 0.4358], ["Si", 0.8333, 0.5, 0.4358], ["Si", 0.0, 0.8333, 0.4358], ["Si", 0.0, 0.3333, 0.4358], ["C", 1.0, 0.5, 0.4221], ["C", 0.1667, 0.8333, 0.4221], ["C", 0.0, 0.0, 0.4221], ["C", 0.1667, 0.3333, 0.4221], ["C", 0.3333, 0.6667, 0.4221], ["C", 0.3333, 0.1667, 0.4221], ["C", 0.5, 0.5, 0.4221], ["C", 0.6667, 0.8333, 0.4221], ["C", 0.5, 1.0, 0.4221], ["C", 0.6667, 0.3333, 0.4221], ["C", 0.8333, 0.6667, 0.4221], ["C", 0.8333, 0.1667, 0.4221], ["Si", 1.0, 0.5, 0.3805], ["Si", 0.1667, 0.8333, 0.3805], ["Si", 0.0, 0.0, 0.3805], ["Si", 0.1667, 0.3333, 0.3805], ["Si", 0.3333, 0.6667, 0.3805], ["Si", 0.3333, 0.1667, 0.3805], ["Si", 0.5, 0.5, 0.3805], ["Si", 0.6667, 0.8333, 0.3805], ["Si", 0.5, 1.0, 0.3805], ["Si", 0.6667, 0.3333, 0.3805], ["Si", 0.8333, 0.6667, 0.3805], ["Si", 0.8333, 0.1667, 0.3805], ["C", 0.1667, 0.6667, 0.3667], ["C", 0.3333, 0.0, 0.3667], ["C", 0.1667, 0.1667, 0.3667], ["C", 0.3333, 0.5, 0.3667], ["C", 0.5, 0.8333, 0.3667], ["C", 0.5, 0.3333, 0.3667], ["C", 0.6667, 0.6667, 0.3667], ["C", 0.8333, 0.0, 0.3667], ["C", 0.6667, 0.1667, 0.3667], ["C", 0.8333, 0.5, 0.3667], ["C", 0.0, 0.8333, 0.3667], ["C", 0.0, 0.3333, 0.3667], ["H", 0.1667, 0.6667, 0.3432], ["H", 0.3333, 0.0, 0.3432], ["H", 0.1667, 0.1667, 0.3432], ["H", 0.3333, 0.5, 0.3432], ["H", 0.5, 0.8333, 0.3432], ["H", 0.5, 0.3333, 0.3432], ["H", 0.6667, 0.6667, 0.3432], ["H", 0.8333, 0.0, 0.3432], ["H", 0.6667, 0.1667, 0.3432], ["H", 0.8333, 0.5, 0.3432], ["H", 0.0, 0.8333, 0.3432], ["H", 0.0, 0.3333, 0.3432], ["Si", 0.0002, 0.5, 0.9995], ["Si", 0.1725, 0.8411, 0.9996], ["Si", 0.0049, 0.0045, 0.0003], ["Si", 0.1715, 0.3415, 0.9996], ["Si", 0.3349, 0.6727, 0.0024], ["Si", 0.3337, 0.1719, 0.9993], ["Si", 0.4999, 0.5087, 0.9995], ["Si", 0.6713, 0.8393, 0.0001], ["Si", 0.5021, 0.0058, 0.999], ["Si", 0.6667, 0.3372, 0.998], ["Si", 0.8421, 0.6686, 0.9994], ["Si", 0.8337, 0.1678, 0.9999], ["C", 0.1658, 0.6699, 0.0137], ["C", 0.3368, 0.0069, 0.0134], ["C", 0.169, 0.1723, 0.0135], ["C", 0.3355, 0.5056, 0.0147], ["C", 0.5041, 0.8392, 0.0139], ["C", 0.5003, 0.3393, 0.0125], ["C", 0.6719, 0.6707, 0.0124], ["C", 0.837, 0.0034, 0.014], ["C", 0.6683, 0.1714, 0.0132], ["C", 0.8344, 0.5005, 0.0133], ["C", 0.0038, 0.8371, 0.0139], ["C", 0.0015, 0.3351, 0.0135], ["Si", 0.1659, 0.6671, 0.0552], ["Si", 0.334, 0.0014, 0.055], ["Si", 0.1671, 0.1676, 0.0551], ["Si", 0.3336, 0.5004, 0.0556], ["Si", 0.5011, 0.8348, 0.0553], ["Si", 0.5, 0.3343, 0.0546], ["Si", 0.6677, 0.6671, 0.0547], ["Si", 0.8339, 0.0005, 0.0553], ["Si", 0.6669, 0.1678, 0.0547], ["Si", 0.8333, 0.4997, 0.0549], ["Si", 0.0005, 0.8338, 0.0552], ["Si", 0.0001, 0.3336, 0.055], ["C", 0.1667, 0.5, 0.069], ["C", 0.3333, 0.8333, 0.069], ["C", 0.1667, 1.0, 0.069], ["C", 0.3333, 0.3333, 0.069], ["C", 0.5, 0.6667, 0.069], ["C", 0.5, 0.1667, 0.069], ["C", 0.6667, 0.5, 0.069], ["C", 0.8333, 0.8333, 0.069], ["C", 0.6667, 1.0, 0.069], ["C", 0.8333, 0.3333, 0.069], ["C", 0.0, 0.6667, 0.069], ["C", 0.0, 0.1667, 0.069], ["Si", 0.1667, 0.5, 0.1106], ["Si", 0.3333, 0.8333, 0.1106], ["Si", 0.1667, 1.0, 0.1106], ["Si", 0.3333, 0.3333, 0.1106], ["Si", 0.5, 0.6667, 0.1106], ["Si", 0.5, 0.1667, 0.1106], ["Si", 0.6667, 0.5, 0.1106], ["Si", 0.8333, 0.8333, 0.1106], ["Si", 0.6667, 1.0, 0.1106], ["Si", 0.8333, 0.3333, 0.1106], ["Si", 0.0, 0.6667, 0.1106], ["Si", 0.0, 0.1667, 0.1106], ["C", 0.1667, 0.6667, 0.1244], ["C", 0.3333, 0.0, 0.1244], ["C", 0.1667, 0.1667, 0.1244], ["C", 0.3333, 0.5, 0.1244], ["C", 0.5, 0.8333, 0.1244], ["C", 0.5, 0.3333, 0.1244], ["C", 0.6667, 0.6667, 0.1244], ["C", 0.8333, 0.0, 0.1244], ["C", 0.6667, 0.1667, 0.1244], ["C", 0.8333, 0.5, 0.1244], ["C", 0.0, 0.8333, 0.1244], ["C", 0.0, 0.3333, 0.1244], ["Si", 0.1667, 0.6667, 0.1658], ["Si", 0.3333, 0.0, 0.1658], ["Si", 0.1667, 0.1667, 0.1658], ["Si", 0.3333, 0.5, 0.1658], ["Si", 0.5, 0.8333, 0.1658], ["Si", 0.5, 0.3333, 0.1658], ["Si", 0.6667, 0.6667, 0.1658], ["Si", 0.8333, 0.0, 0.1658], ["Si", 0.6667, 0.1667, 0.1658], ["Si", 0.8333, 0.5, 0.1658], ["Si", 0.0, 0.8333, 0.1658], ["Si", 0.0, 0.3333, 0.1658], ["C", 1.0, 0.5, 0.1795], ["C", 0.1667, 0.8333, 0.1795], ["C", 0.0, 0.0, 0.1795], ["C", 0.1667, 0.3333, 0.1795], ["C", 0.3333, 0.6667, 0.1795], ["C", 0.3333, 0.1667, 0.1795], ["C", 0.5, 0.5, 0.1795], ["C", 0.6667, 0.8333, 0.1795], ["C", 0.5, 1.0, 0.1795], ["C", 0.6667, 0.3333, 0.1795], ["C", 0.8333, 0.6667, 0.1795], ["C", 0.8333, 0.1667, 0.1795], ["Si", 1.0, 0.5, 0.2211], ["Si", 0.1667, 0.8333, 0.2211], ["Si", 0.0, 0.0, 0.2211], ["Si", 0.1667, 0.3333, 0.2211], ["Si", 0.3333, 0.6667, 0.2211], ["Si", 0.3333, 0.1667, 0.2211], ["Si", 0.5, 0.5, 0.2211], ["Si", 0.6667, 0.8333, 0.2211], ["Si", 0.5, 1.0, 0.2211], ["Si", 0.6667, 0.3333, 0.2211], ["Si", 0.8333, 0.6667, 0.2211], ["Si", 0.8333, 0.1667, 0.2211], ["C", 0.1667, 0.6667, 0.2349], ["C", 0.3333, 0.0, 0.2349], ["C", 0.1667, 0.1667, 0.2349], ["C", 0.3333, 0.5, 0.2349], ["C", 0.5, 0.8333, 0.2349], ["C", 0.5, 0.3333, 0.2349], ["C", 0.6667, 0.6667, 0.2349], ["C", 0.8333, 0.0, 0.2349], ["C", 0.6667, 0.1667, 0.2349], ["C", 0.8333, 0.5, 0.2349], ["C", 0.0, 0.8333, 0.2349], ["C", 0.0, 0.3333, 0.2349], ["H", 0.1667, 0.6667, 0.2584], ["H", 0.3333, 0.0, 0.2584], ["H", 0.1667, 0.1667, 0.2584], ["H", 0.3333, 0.5, 0.2584], ["H", 0.5, 0.8333, 0.2584], ["H", 0.5, 0.3333, 0.2584], ["H", 0.6667, 0.6667, 0.2584], ["H", 0.8333, 0.0, 0.2584], ["H", 0.6667, 0.1667, 0.2584], ["H", 0.8333, 0.5, 0.2584], ["H", 0.0, 0.8333, 0.2584], ["H", 0.0, 0.3333, 0.2584], ["O", 0.1473, 0.3192, 0.6402], ["O", 0.0612, 0.3401, 0.8843], ["O", 0.6723, 0.5755, 0.6926], ["Y", 0.8358, 0.8179, 0.936], ["Y", 0.1913, 0.7924, 0.7829], ["Nb", 0.5295, 0.1708, 0.668], ["O", 0.2308, 0.4792, 0.8397], ["O", 0.5952, 0.0399, 0.6853], ["O", 0.0586, 0.8801, 0.9157], ["O", 0.8315, 0.0877, 0.779], ["O", 0.8057, 0.1333, 0.8454], ["O", 0.0261, 0.7359, 0.6907], ["O", 0.8101, 0.1698, 0.9061], ["O", 0.7258, 0.4685, 0.8232], ["O", 0.7903, 0.9142, 0.8945], ["O", 0.0606, 0.1568, 0.8478], ["Y", 0.1682, 0.9565, 0.6685], ["Nb", 0.2582, 0.1857, 0.7916], ["O", 0.998, 0.4935, 0.9632], ["O", 0.338, 0.6762, 0.9666], ["O", 0.0183, 0.7194, 0.817], ["Nb", 0.8991, 0.112, 0.8758], ["O", 0.8654, 0.6715, 0.9633], ["Nb", 0.755, 0.0772, 0.7436], ["O", 0.5148, 0.6428, 0.8027], ["Nb", 0.4623, 0.6958, 0.7651], ["Y", 0.8418, 0.5104, 0.6692], ["O", 0.0131, 0.6433, 0.7526], ["Nb", 0.6953, 0.7225, 0.6679], ["O", 0.3688, 0.2937, 0.8239], ["Y", 0.9358, 0.1221, 0.6678], ["O", 0.3547, 0.1533, 0.6388], ["O", 0.8024, 0.7137, 0.8555], ["O", 0.0144, 0.0032, 0.9641], ["Y", 0.3107, 0.4938, 0.668], ["O", 0.1933, 0.554, 0.7011], ["Y", 0.5664, 0.4693, 0.7943], ["O", 0.5887, 0.8775, 0.7461], ["O", 0.3544, 0.4323, 0.9113], ["Y", 0.2722, 0.3167, 0.8681], ["O", 0.7043, 0.2168, 0.7462], ["O", 0.4873, 0.5211, 0.963], ["Nb", 0.4084, 0.6862, 0.8359], ["O", 0.3809, 0.7796, 0.8026], ["O", 0.5036, 0.5244, 0.6399], ["Nb", 0.1135, 0.5282, 0.8694], ["Nb", 0.1383, 0.691, 0.7152], ["O", 0.6532, 0.8415, 0.6372], ["O", 0.9661, 0.3865, 0.7724], ["Nb", 0.366, 0.5872, 0.9331], ["O", 0.6479, 0.3217, 0.6926], ["O", 0.6547, 0.3424, 0.9625], ["O", 0.4952, 0.0018, 0.6356], ["O", 0.279, 0.7147, 0.8616], ["Y", 0.9733, 0.2642, 0.8116], ["O", 0.6609, 0.3278, 0.6378], ["O", 0.2609, 0.8485, 0.7378], ["O", 0.9259, 0.4594, 0.7114], ["O", 0.3253, 0.1778, 0.9626], ["O", 0.3474, 0.6883, 0.6373], ["O", 0.4097, 0.2729, 0.7654], ["O", 0.8312, 0.1589, 0.964], ["O", 0.8214, 0.1647, 0.6374], ["Y", 0.0052, 0.317, 0.9347], ["Y", 0.138, 0.3776, 0.736], ["O", 0.9724, 0.4581, 0.8384], ["O", 0.3773, 0.1333, 0.6927], ["O", 0.0196, 0.0088, 0.6395], ["Nb", 0.6497, 0.7058, 0.877], ["O", 0.989, 0.5019, 0.6384], ["O", 0.0683, 0.1448, 0.9132], ["O", 0.5063, 0.007, 0.9635], ["Nb", 0.4709, 0.8531, 0.6666], ["Nb", 0.8544, 0.4396, 0.7492], ["O", 0.3355, 0.1767, 0.9048], ["O", 0.675, 0.6132, 0.9102], ["O", 0.1818, 0.3589, 0.9639], ["O", 0.8145, 0.6756, 0.6389], ["O", 0.1364, 0.256, 0.7795], ["Y", 0.5095, 0.3669, 0.9339], ["O", 0.9844, 0.6018, 0.8831], ["O", 0.2913, 0.3587, 0.7066], ["O", 0.192, 0.9928, 0.7926], ["Y", 0.5008, 0.3754, 0.7201], ["O", 0.6964, 0.4667, 0.7565], ["O", 0.5756, 0.8212, 0.8546], ["Y", 0.0617, 0.6808, 0.9339], ["O", 0.5072, 0.7452, 0.9134], ["O", 0.1669, 0.8335, 0.635], ["Nb", 0.1744, 0.0692, 0.93], ["O", 0.4865, 0.5529, 0.8589], ["O", 0.5037, 0.5625, 0.7495], ["Nb", 0.8902, 0.5981, 0.8427], ["O", 0.5149, 0.7174, 0.6848], ["O", 0.8303, 0.8904, 0.685], ["O", 0.1849, 0.5687, 0.9156], ["O", 0.2665, 0.6022, 0.7573], ["O", 0.3084, 0.8301, 0.6837], ["Y", 0.6458, 0.9927, 0.9337], ["O", 0.9225, 0.1682, 0.7177], ["O", 0.1817, 0.8512, 0.964], ["O", 0.6847, 0.8502, 0.9639]]}, "structure_after_r2scan": {"lattice_angstrom": [[9.228, 5.328, 0.0], [-9.228, 5.328, 0.0], [0.0, 0.0, 45.551]], "sites_fractional": [["Si", 0.9978, 0.4984, 0.6029], ["Si", 0.165, 0.8294, 0.6], ["Si", 0.0032, 0.9986, 0.6027], ["Si", 0.1594, 0.3267, 0.6033], ["Si", 0.3314, 0.6665, 0.601], ["Si", 0.3364, 0.1628, 0.6028], ["Si", 0.4988, 0.5017, 0.6033], ["Si", 0.6638, 0.8342, 0.6011], ["Si", 0.496, 0.9973, 0.5989], ["Si", 0.6636, 0.3307, 0.6012], ["Si", 0.8292, 0.6667, 0.6017], ["Si", 0.8295, 0.1659, 0.6018], ["C", 0.1644, 0.6628, 0.5875], ["C", 0.331, 0.9979, 0.5865], ["C", 0.1685, 0.1652, 0.5892], ["C", 0.3291, 0.4963, 0.5894], ["C", 0.4982, 0.832, 0.5869], ["C", 0.4984, 0.3341, 0.5889], ["C", 0.6639, 0.6669, 0.5881], ["C", 0.8345, 0.9996, 0.5888], ["C", 0.664, 0.1653, 0.5873], ["C", 0.8307, 0.4997, 0.5887], ["C", 0.997, 0.8311, 0.588], ["C", 0.9973, 0.3315, 0.5884], ["Si", 0.1661, 0.6654, 0.5463], ["Si", 0.3328, 0.9999, 0.5458], ["Si", 0.1672, 0.1665, 0.5471], ["Si", 0.3321, 0.4987, 0.5471], ["Si", 0.4996, 0.8329, 0.5458], ["Si", 0.4993, 0.3336, 0.5469], ["Si", 0.6661, 0.6665, 0.5465], ["Si", 0.834, 0.9999, 0.5468], ["Si", 0.6665, 0.1667, 0.5461], ["Si", 0.8329, 0.5, 0.5468], ["Si", 0.999, 0.8329, 0.5465], ["Si", 0.9998, 0.3332, 0.5469], ["C", 0.1667, 0.5, 0.5326], ["C", 0.3333, 0.8333, 0.5326], ["C", 0.1667, 1.0, 0.5326], ["C", 0.3333, 0.3333, 0.5326], ["C", 0.5, 0.6667, 0.5326], ["C", 0.5, 0.1667, 0.5326], ["C", 0.6667, 0.5, 0.5326], ["C", 0.8333, 0.8333, 0.5326], ["C", 0.6667, 1.0, 0.5326], ["C", 0.8333, 0.3333, 0.5326], ["C", 0.0, 0.6667, 0.5326], ["C", 0.0, 0.1667, 0.5326], ["Si", 0.1667, 0.5, 0.4911], ["Si", 0.3333, 0.8333, 0.4911], ["Si", 0.1667, 1.0, 0.4911], ["Si", 0.3333, 0.3333, 0.4911], ["Si", 0.5, 0.6667, 0.4911], ["Si", 0.5, 0.1667, 0.4911], ["Si", 0.6667, 0.5, 0.4911], ["Si", 0.8333, 0.8333, 0.4911], ["Si", 0.6667, 1.0, 0.4911], ["Si", 0.8333, 0.3333, 0.4911], ["Si", 0.0, 0.6667, 0.4911], ["Si", 0.0, 0.1667, 0.4911], ["C", 0.1667, 0.6667, 0.4772], ["C", 0.3333, 0.0, 0.4772], ["C", 0.1667, 0.1667, 0.4772], ["C", 0.3333, 0.5, 0.4772], ["C", 0.5, 0.8333, 0.4772], ["C", 0.5, 0.3333, 0.4772], ["C", 0.6667, 0.6667, 0.4772], ["C", 0.8333, 0.0, 0.4772], ["C", 0.6667, 0.1667, 0.4772], ["C", 0.8333, 0.5, 0.4772], ["C", 0.0, 0.8333, 0.4772], ["C", 0.0, 0.3333, 0.4772], ["Si", 0.1667, 0.6667, 0.4358], ["Si", 0.3333, 0.0, 0.4358], ["Si", 0.1667, 0.1667, 0.4358], ["Si", 0.3333, 0.5, 0.4358], ["Si", 0.5, 0.8333, 0.4358], ["Si", 0.5, 0.3333, 0.4358], ["Si", 0.6667, 0.6667, 0.4358], ["Si", 0.8333, 0.0, 0.4358], ["Si", 0.6667, 0.1667, 0.4358], ["Si", 0.8333, 0.5, 0.4358], ["Si", 0.0, 0.8333, 0.4358], ["Si", 0.0, 0.3333, 0.4358], ["C", 1.0, 0.5, 0.4221], ["C", 0.1667, 0.8333, 0.4221], ["C", 0.0, 0.0, 0.4221], ["C", 0.1667, 0.3333, 0.4221], ["C", 0.3333, 0.6667, 0.4221], ["C", 0.3333, 0.1667, 0.4221], ["C", 0.5, 0.5, 0.4221], ["C", 0.6667, 0.8333, 0.4221], ["C", 0.5, 1.0, 0.4221], ["C", 0.6667, 0.3333, 0.4221], ["C", 0.8333, 0.6667, 0.4221], ["C", 0.8333, 0.1667, 0.4221], ["Si", 1.0, 0.5, 0.3805], ["Si", 0.1667, 0.8333, 0.3805], ["Si", 0.0, 0.0, 0.3805], ["Si", 0.1667, 0.3333, 0.3805], ["Si", 0.3333, 0.6667, 0.3805], ["Si", 0.3333, 0.1667, 0.3805], ["Si", 0.5, 0.5, 0.3805], ["Si", 0.6667, 0.8333, 0.3805], ["Si", 0.5, 1.0, 0.3805], ["Si", 0.6667, 0.3333, 0.3805], ["Si", 0.8333, 0.6667, 0.3805], ["Si", 0.8333, 0.1667, 0.3805], ["C", 0.1667, 0.6667, 0.3667], ["C", 0.3333, 0.0, 0.3667], ["C", 0.1667, 0.1667, 0.3667], ["C", 0.3333, 0.5, 0.3667], ["C", 0.5, 0.8333, 0.3667], ["C", 0.5, 0.3333, 0.3667], ["C", 0.6667, 0.6667, 0.3667], ["C", 0.8333, 0.0, 0.3667], ["C", 0.6667, 0.1667, 0.3667], ["C", 0.8333, 0.5, 0.3667], ["C", 0.0, 0.8333, 0.3667], ["C", 0.0, 0.3333, 0.3667], ["H", 0.1667, 0.6667, 0.3432], ["H", 0.3333, 0.0, 0.3432], ["H", 0.1667, 0.1667, 0.3432], ["H", 0.3333, 0.5, 0.3432], ["H", 0.5, 0.8333, 0.3432], ["H", 0.5, 0.3333, 0.3432], ["H", 0.6667, 0.6667, 0.3432], ["H", 0.8333, 0.0, 0.3432], ["H", 0.6667, 0.1667, 0.3432], ["H", 0.8333, 0.5, 0.3432], ["H", 0.0, 0.8333, 0.3432], ["H", 0.0, 0.3333, 0.3432], ["Si", 0.9986, 0.4952, 0.9995], ["Si", 0.1715, 0.839, 0.9996], ["Si", 0.0034, 0.0008, 0.0005], ["Si", 0.1708, 0.3377, 0.9999], ["Si", 0.3339, 0.6694, 0.0017], ["Si", 0.3328, 0.1682, 1.0], ["Si", 0.4991, 0.5045, 0.9999], ["Si", 0.671, 0.8355, 0.0003], ["Si", 0.5013, 0.0028, 0.9992], ["Si", 0.6665, 0.334, 0.9985], ["Si", 0.8418, 0.6649, 0.9997], ["Si", 0.8323, 0.1644, 0.0002], ["C", 0.1652, 0.6674, 0.0131], ["C", 0.3361, 0.0036, 0.0136], ["C", 0.1679, 0.169, 0.0136], ["C", 0.3348, 0.5031, 0.0146], ["C", 0.5031, 0.8358, 0.0136], ["C", 0.4998, 0.3362, 0.0127], ["C", 0.6713, 0.6672, 0.0124], ["C", 0.8361, 0.0004, 0.014], ["C", 0.6675, 0.1685, 0.0133], ["C", 0.834, 0.4974, 0.0135], ["C", 0.0031, 0.8345, 0.014], ["C", 0.0008, 0.3316, 0.0135], ["Si", 0.1657, 0.6667, 0.055], ["Si", 0.3338, 0.0007, 0.0551], ["Si", 0.1667, 0.167, 0.0552], ["Si", 0.3335, 0.5002, 0.0556], ["Si", 0.5009, 0.8341, 0.0552], ["Si", 0.4998, 0.3337, 0.0548], ["Si", 0.6676, 0.6665, 0.0548], ["Si", 0.8339, 0.0, 0.0553], ["Si", 0.6667, 0.1672, 0.0548], ["Si", 0.8333, 0.4991, 0.055], ["Si", 0.0005, 0.8333, 0.0552], ["Si", 0.9999, 0.3328, 0.0551], ["C", 0.1667, 0.5, 0.069], ["C", 0.3333, 0.8333, 0.069], ["C", 0.1667, 1.0, 0.069], ["C", 0.3333, 0.3333, 0.069], ["C", 0.5, 0.6667, 0.069], ["C", 0.5, 0.1667, 0.069], ["C", 0.6667, 0.5, 0.069], ["C", 0.8333, 0.8333, 0.069], ["C", 0.6667, 1.0, 0.069], ["C", 0.8333, 0.3333, 0.069], ["C", 0.0, 0.6667, 0.069], ["C", 0.0, 0.1667, 0.069], ["Si", 0.1667, 0.5, 0.1106], ["Si", 0.3333, 0.8333, 0.1106], ["Si", 0.1667, 1.0, 0.1106], ["Si", 0.3333, 0.3333, 0.1106], ["Si", 0.5, 0.6667, 0.1106], ["Si", 0.5, 0.1667, 0.1106], ["Si", 0.6667, 0.5, 0.1106], ["Si", 0.8333, 0.8333, 0.1106], ["Si", 0.6667, 1.0, 0.1106], ["Si", 0.8333, 0.3333, 0.1106], ["Si", 0.0, 0.6667, 0.1106], ["Si", 0.0, 0.1667, 0.1106], ["C", 0.1667, 0.6667, 0.1244], ["C", 0.3333, 0.0, 0.1244], ["C", 0.1667, 0.1667, 0.1244], ["C", 0.3333, 0.5, 0.1244], ["C", 0.5, 0.8333, 0.1244], ["C", 0.5, 0.3333, 0.1244], ["C", 0.6667, 0.6667, 0.1244], ["C", 0.8333, 0.0, 0.1244], ["C", 0.6667, 0.1667, 0.1244], ["C", 0.8333, 0.5, 0.1244], ["C", 0.0, 0.8333, 0.1244], ["C", 0.0, 0.3333, 0.1244], ["Si", 0.1667, 0.6667, 0.1658], ["Si", 0.3333, 0.0, 0.1658], ["Si", 0.1667, 0.1667, 0.1658], ["Si", 0.3333, 0.5, 0.1658], ["Si", 0.5, 0.8333, 0.1658], ["Si", 0.5, 0.3333, 0.1658], ["Si", 0.6667, 0.6667, 0.1658], ["Si", 0.8333, 0.0, 0.1658], ["Si", 0.6667, 0.1667, 0.1658], ["Si", 0.8333, 0.5, 0.1658], ["Si", 0.0, 0.8333, 0.1658], ["Si", 0.0, 0.3333, 0.1658], ["C", 1.0, 0.5, 0.1795], ["C", 0.1667, 0.8333, 0.1795], ["C", 0.0, 0.0, 0.1795], ["C", 0.1667, 0.3333, 0.1795], ["C", 0.3333, 0.6667, 0.1795], ["C", 0.3333, 0.1667, 0.1795], ["C", 0.5, 0.5, 0.1795], ["C", 0.6667, 0.8333, 0.1795], ["C", 0.5, 1.0, 0.1795], ["C", 0.6667, 0.3333, 0.1795], ["C", 0.8333, 0.6667, 0.1795], ["C", 0.8333, 0.1667, 0.1795], ["Si", 1.0, 0.5, 0.2211], ["Si", 0.1667, 0.8333, 0.2211], ["Si", 0.0, 0.0, 0.2211], ["Si", 0.1667, 0.3333, 0.2211], ["Si", 0.3333, 0.6667, 0.2211], ["Si", 0.3333, 0.1667, 0.2211], ["Si", 0.5, 0.5, 0.2211], ["Si", 0.6667, 0.8333, 0.2211], ["Si", 0.5, 1.0, 0.2211], ["Si", 0.6667, 0.3333, 0.2211], ["Si", 0.8333, 0.6667, 0.2211], ["Si", 0.8333, 0.1667, 0.2211], ["C", 0.1667, 0.6667, 0.2349], ["C", 0.3333, 0.0, 0.2349], ["C", 0.1667, 0.1667, 0.2349], ["C", 0.3333, 0.5, 0.2349], ["C", 0.5, 0.8333, 0.2349], ["C", 0.5, 0.3333, 0.2349], ["C", 0.6667, 0.6667, 0.2349], ["C", 0.8333, 0.0, 0.2349], ["C", 0.6667, 0.1667, 0.2349], ["C", 0.8333, 0.5, 0.2349], ["C", 0.0, 0.8333, 0.2349], ["C", 0.0, 0.3333, 0.2349], ["H", 0.1667, 0.6667, 0.2584], ["H", 0.3333, 0.0, 0.2584], ["H", 0.1667, 0.1667, 0.2584], ["H", 0.3333, 0.5, 0.2584], ["H", 0.5, 0.8333, 0.2584], ["H", 0.5, 0.3333, 0.2584], ["H", 0.6667, 0.6667, 0.2584], ["H", 0.8333, 0.0, 0.2584], ["H", 0.6667, 0.1667, 0.2584], ["H", 0.8333, 0.5, 0.2584], ["H", 0.0, 0.8333, 0.2584], ["H", 0.0, 0.3333, 0.2584], ["O", 0.1457, 0.3133, 0.6398], ["O", 0.0623, 0.317, 0.8847], ["O", 0.6678, 0.5603, 0.692], ["Y", 0.8364, 0.8088, 0.9364], ["Y", 0.1952, 0.759, 0.783], ["Nb", 0.5283, 0.1589, 0.667], ["O", 0.2342, 0.4523, 0.8406], ["O", 0.5961, 0.0274, 0.6841], ["O", 0.0557, 0.8607, 0.9156], ["O", 0.8406, 0.0628, 0.7799], ["O", 0.8112, 0.1104, 0.8452], ["O", 0.0263, 0.7222, 0.6912], ["O", 0.8114, 0.1436, 0.906], ["O", 0.7271, 0.4302, 0.8226], ["O", 0.7999, 0.8885, 0.892], ["O", 0.0657, 0.1342, 0.8485], ["Y", 0.1651, 0.9472, 0.6683], ["Nb", 0.264, 0.1564, 0.7918], ["O", 0.996, 0.4829, 0.9633], ["O", 0.3349, 0.6697, 0.9657], ["O", 0.0146, 0.6871, 0.8155], ["Nb", 0.9031, 0.0892, 0.8758], ["O", 0.8667, 0.6652, 0.9637], ["Nb", 0.7658, 0.051, 0.7444], ["O", 0.521, 0.6131, 0.8033], ["Nb", 0.4703, 0.6716, 0.7661], ["Y", 0.8393, 0.4986, 0.6685], ["O", 0.0178, 0.6144, 0.7521], ["Nb", 0.6918, 0.7085, 0.6676], ["O", 0.3722, 0.2648, 0.8241], ["Y", 0.9299, 0.11, 0.6672], ["O", 0.353, 0.1476, 0.6387], ["O", 0.7989, 0.6754, 0.8547], ["O", 0.0109, 0.9953, 0.9641], ["Y", 0.3113, 0.4806, 0.6676], ["O", 0.1929, 0.534, 0.7021], ["Y", 0.5704, 0.4385, 0.7943], ["O", 0.5997, 0.8521, 0.7472], ["O", 0.3512, 0.4153, 0.9116], ["Y", 0.2743, 0.2895, 0.8691], ["O", 0.7117, 0.1885, 0.746], ["O", 0.4855, 0.5121, 0.9632], ["Nb", 0.4133, 0.6552, 0.8362], ["O", 0.3883, 0.7499, 0.8026], ["O", 0.5043, 0.5192, 0.6395], ["Nb", 0.1189, 0.5069, 0.8704], ["Nb", 0.1393, 0.673, 0.7145], ["O", 0.6521, 0.8343, 0.6374], ["O", 0.9721, 0.3593, 0.7711], ["Nb", 0.3667, 0.5712, 0.934], ["O", 0.6487, 0.3068, 0.6923], ["O", 0.6555, 0.3372, 0.9629], ["O", 0.4917, 0.9929, 0.6354], ["O", 0.2842, 0.6899, 0.8614], ["Y", 0.9832, 0.2428, 0.8119], ["O", 0.6582, 0.321, 0.6376], ["O", 0.2641, 0.8234, 0.7384], ["O", 0.9219, 0.4366, 0.7097], ["O", 0.3244, 0.1713, 0.9632], ["O", 0.3451, 0.6787, 0.6372], ["O", 0.4133, 0.2464, 0.7652], ["O", 0.8272, 0.1523, 0.9641], ["O", 0.8199, 0.1613, 0.6374], ["Y", 0.0042, 0.3013, 0.9351], ["Y", 0.1476, 0.3556, 0.7367], ["O", 0.9802, 0.4331, 0.8381], ["O", 0.3775, 0.1178, 0.6925], ["O", 0.0174, 0.0022, 0.6393], ["Nb", 0.6563, 0.6806, 0.8769], ["O", 0.9891, 0.4978, 0.6382], ["O", 0.071, 0.1233, 0.9137], ["O", 0.503, 0.0023, 0.9636], ["Nb", 0.4702, 0.8411, 0.6662], ["Nb", 0.8572, 0.4108, 0.7478], ["O", 0.3369, 0.1546, 0.9059], ["O", 0.6747, 0.5937, 0.9112], ["O", 0.1819, 0.3532, 0.964], ["O", 0.8133, 0.6678, 0.6387], ["O", 0.1432, 0.229, 0.7797], ["Y", 0.5077, 0.3524, 0.9346], ["O", 0.9842, 0.5741, 0.8826], ["O", 0.2968, 0.343, 0.7058], ["O", 0.2028, 0.9646, 0.7921], ["Y", 0.5025, 0.3554, 0.7198], ["O", 0.7014, 0.439, 0.7561], ["O", 0.5785, 0.7925, 0.8549], ["Y", 0.0649, 0.6691, 0.9346], ["O", 0.5083, 0.728, 0.9144], ["O", 0.1653, 0.8272, 0.635], ["Nb", 0.1757, 0.0475, 0.9314], ["O", 0.4884, 0.5257, 0.8594], ["O", 0.5086, 0.5359, 0.7504], ["Nb", 0.8914, 0.5636, 0.8416], ["O", 0.5117, 0.7042, 0.6846], ["O", 0.8269, 0.876, 0.6849], ["O", 0.1833, 0.5503, 0.9155], ["O", 0.2746, 0.5766, 0.7587], ["O", 0.3068, 0.8155, 0.6837], ["Y", 0.6404, 0.9814, 0.9351], ["O", 0.9318, 0.1457, 0.7184], ["O", 0.1805, 0.8518, 0.9635], ["O", 0.6849, 0.843, 0.964]]}, "definitions": "The barrier for holes is the channel's valence edge less the insulator's, and that for electrons is the insulator's conduction edge less the channel's. By our own rule, the glass's valence edge passes over one filled level for every 20 anions, which in oxides usually puts it 0.2 to 0.7 eV under the highest, and with nitrogen can put it further. Its conduction edge passes over up to as many empty levels that are spread over fewer than ten atoms.", "run_times": ["r²SCAN and HSE06 on the channel's crystal (8 atoms): 8 s on 16 vCPUs (Intel Xeon).", "melt, quench and vibrations of the glass with PET-MAD, 6 runs (96 atoms): 883 to 2,058 s each on 4 vCPUs (AMD EPYC, Intel Xeon).", "r²SCAN relaxation of the glass in the DFT code, 6 runs (96 atoms): 120 to 1,867 s each on 16 vCPUs (AMD EPYC, Intel Xeon).", "levels of the glass in the DFT code, once with HSE06 and twice with dielectric-dependent PBE0, 6 runs (96 atoms): 196 to 707 s each on 16 vCPUs (AMD EPYC, Intel Xeon).", "melt and quench of the insulator on the channel with PET-MAD, 10 runs (270 atoms): 675 to 1,665 s each on 16 vCPUs (AMD EPYC, Intel Xeon).", "r²SCAN relaxation of the stack in the DFT code, 10 runs (366 atoms): 184 to 508 s each on 16 vCPUs (AMD EPYC, Intel Xeon)."]}